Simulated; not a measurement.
{"formula": "Ac2AsH2Cl", "space_group": "P-3m1", "property": "band gap", "method": {"name": "HSE06, without phonons or spin–orbit coupling, but for the values that name the coupling", "program": "dft", "known_error": "In our tests on 150 semiconductors to which it gave 1 to 4 eV, HSE06 missed the measured gap by 0.3 eV on average, and was up to about 1 eV too narrow in ionic ones."}, "notes": ["The change that spin–orbit coupling makes to the gap is from HSE06 made self-consistent with it.", "In our tests on 16 gaps under 4 eV, HSE06 with the coupling was 0.2 eV narrower than measured on average, and it can be 1 eV narrower in an ionic crystal."], "structure": {"cell": {"a": 4.327, "c": 8.116}, "sites": [["Ac", "2d", "1/3", "2/3", 0.2371], ["As", "1a", 0, 0, 0], ["H", "2d", "1/3", "2/3", 0.7194], ["Cl", "1b", 0, 0, 0.5]], "relaxed_in": "r²SCAN", "starting_structure": "a calculated one from the Alexandria database"}, "values": {"band_gap_eV": 2.1, "gap_type": "direct", "valence_top_at": "Γ", "conduction_bottom_at": "Γ", "least_direct_gap_eV": 2.1, "band_gap_with_spin_orbit_eV": 2.04, "least_direct_gap_with_spin_orbit_eV": 2.04}, "ground_state": {"method": "r²SCAN", "program": "dft", "energy_above_hull_meV_per_atom": 4, "band_gap_eV": 1.79, "band_gap_with_spin_orbit_eV": 1.74, "magnetic_order": "none"}, "run_times": {"this_property": ["HSE06 single point with band energies (6 atoms, 81 k-points, bands at 5 k-points): 20 s on 16 vCPUs (Intel Xeon).", "HSE06 single point (6 atoms, 36 k-points): 10 s on 16 vCPUs (Intel Xeon).", "HSE06+SOC single point (6 atoms, 36 k-points): 1.9 min on 16 vCPUs (AMD EPYC).", "Together these used 38 vCPU-minutes."]}}